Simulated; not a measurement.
{"formula": "NiRhPt2", "space_group": "I4/mmm", "property": "Bader charges", "method": {"name": "r²SCAN, with Bader's analysis of the density", "program": "our DFT code", "known_error": "In our tests on over 100 crystals, our DFT code's and VASP's mean charges of an element differed by 0.01 e in the median, and by about 0.3 e at most, in perchlorates, where our DFT code's match a calculation with all the electrons."}, "notes": ["A Bader charge is not an oxidation state: in a salt it's usually smaller, and in an alloy it also counts how the atoms share the space.", "Our own script averages the atoms' charges, and gives any maximum of the density on a bond between two like atoms of a non-metal or metalloid to those atoms.", "Electrons between the atoms, as in an electride, count as an atom's unless the density has a maximum there.", "The values leave out spin–orbit coupling.", "The remaining notes are on the crystal's structure and ground state.", "The magnetic orders were compared without spin–orbit coupling, which is strong on Rh, and can change which is lowest.", "r²SCAN can give a metal moments that are too large, or that the real one lacks, and can choose the wrong order."], "structure": {"cell": {"a": 3.813, "c": 7.669}, "sites": [["Ni", "2a", 0, 0, 0], ["Rh", "2b", 0, 0, 0.5], ["Pt", "4d", 0, 0.5, 0.25]], "relaxed_in": "r²SCAN", "starting_structure": "a calculated one from the Alexandria database"}, "values": {"mean_charges_e": {"Ni": 0.43, "Rh": 0.15, "Pt": -0.29}, "mean_basin_volumes_Å3": {"Ni": 10.1, "Rh": 13.7, "Pt": 16.0}}, "ground_state": {"method": "r²SCAN", "program": "our DFT code", "energy_above_hull_meV_per_atom": 24, "magnetic_order": "ferromagnetic"}, "run_times": {"this_property": ["Our DFT code, r²SCAN single point with Bader charges (4 atoms, 3,888 k-points, spin-polarised): 56 s on 4 vCPUs (AMD EPYC)."]}}